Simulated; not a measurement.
{"formula": "MgCrP2O7", "space_group": "P-1", "property": "band gap", "method": {"name": "HSE06, without phonons or spin–orbit coupling", "program": "dft", "known_error": "In our tests on 44 magnetic insulators of 3d metals, HSE06 missed the measured gap, mostly an edge of absorption, by 0.7 eV on average, and was usually too wide."}, "notes": ["Excitations within a partly filled d shell can absorb light far below this gap.", "Coordinates of k are in the reciprocal axes of the conventional cell.", "The remaining notes are on the crystal's structure and ground state.", "r²SCAN+U can choose the wrong magnetic order, or give one to a crystal that really has none."], "structure": {"cell": {"a": 6.268, "b": 6.345, "c": 7.19, "alpha": 69.78, "beta": 74.92, "gamma": 81.34}, "sites": [["Mg", "2i", 0.0658, 0.2118, 0.3077], ["Cr", "2i", 0.3218, 0.409, 0.7234], ["P", "2i", 0.1691, 0.7107, 0.2659], ["P", "2i", 0.3877, 0.8635, 0.8201], ["O", "2i", 0.0094, 0.5575, 0.2537], ["O", "2i", 0.0551, 0.8694, 0.3852], ["O", "2i", 0.2462, 0.7183, 0.7716], ["O", "2i", 0.256, 0.8755, 0.0446], ["O", "2i", 0.3743, 0.1051, 0.6884], ["O", "2i", 0.3548, 0.564, 0.3537], ["O", "2i", 0.3825, 0.2387, 0.1619]], "relaxed_in": "r²SCAN+U (U = 1 eV on Cr)", "starting_structure": "a calculated one from the Materials Project"}, "values": {"band_gap_eV": 4.39, "gap_type": "indirect", "valence_top_at": "zone-boundary point k = (0.5, 0.5, 0)", "conduction_bottom_at": "Γ", "least_direct_gap_eV": 4.48, "least_direct_gap_at": "Γ", "sizes_of_the_largest_moments_within_atomic_spheres_μB": {"Cr": 3.07}}, "ground_state": {"method": "r²SCAN+U", "program": "dft", "energy_above_hull_meV_per_atom": 41, "band_gap_eV": 2.81, "magnetic_order": "antiferromagnetic"}, "notes_on_the_results": {"notes": ["The remaining notes are on the crystal's structure and ground state.", "Another structure of this formula, one from the Materials Project in space group P-1 too but with its atoms arranged differently, lies 30 meV per atom below the crystal."]}, "run_times": {"this_property": ["HSE06 single point with band energies (22 atoms, 36 k-points, bands at 6 k-points, spin-polarised): 78 s on 16 vCPUs (AMD EPYC)."]}}